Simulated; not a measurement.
{"material": "amorphous Ni₆₄Ir₁₈P₁₈", "nominal_atomic_percent": {"Ir": 18.0, "Ni": 64.0, "P": 18.0}, "how_its_cells_were_made": "The learned potential PET-MAD-S 1.6 cooled 6 melts of about 100 atoms (starting temperature 1700 to 1900 K) at 19 to 21 K/ps, with its pressure corrected to DFT's, to 45% of their starting temperature, and then to 300 K in a few ps. VASP, in r²SCAN at one k-point, without spin, then relaxed each glass's atoms and volume at 0 K. So fast a quench leaves more disorder than a real glass has, and the composition may really crystallise or unmix.", "cell": "Number 5 of 6. One cell's values scatter about the glass's.", "atoms_in_the_cell": {"Ir": 18, "Ni": 64, "P": 18}, "structure": {"method": "A learned potential's quench, relaxed in r²SCAN by VASP.", "cubic_cell_side_angstrom": 10.502, "positions_angstrom": {"Ir": [[10.3, 6.38, 6.15], [7.65, 8.23, 2.31], [0.35, 7.46, 3.65], [7.68, 3.19, 10.04], [8.21, 3.39, 3.77], [3.91, 2.18, 1.5], [5.42, 10.4, 7.73], [6.55, 4.83, 8.17], [6.16, 2.98, 5.81], [2.0, 5.37, 6.77], [4.4, 5.0, 2.48], [1.84, 3.49, 8.6], [0.57, 6.19, 1.04], [2.04, 9.5, 4.01], [9.42, 0.02, 7.16], [1.74, 9.37, 10.01], [1.5, 3.64, 4.8], [10.01, 2.19, 9.05]], "Ni": [[8.12, 2.95, 7.55], [0.38, 3.99, 10.5], [8.33, 1.05, 4.87], [9.9, 5.15, 4.1], [8.82, 4.72, 1.26], [0.34, 3.77, 2.41], [10.25, 4.03, 6.99], [5.16, 7.06, 8.85], [7.46, 8.95, 8.34], [4.14, 8.55, 0.3], [2.7, 6.89, 9.76], [5.78, 8.65, 4.06], [6.49, 3.53, 1.7], [5.12, 3.98, 10.32], [2.15, 7.96, 1.83], [9.88, 1.62, 2.9], [4.02, 2.87, 4.08], [3.55, 5.2, 4.91], [7.18, 5.69, 2.81], [10.18, 0.58, 0.61], [6.71, 5.65, 0.26], [8.81, 7.12, 0.14], [7.81, 1.43, 1.75], [9.36, 9.61, 3.6], [10.23, 8.76, 1.37], [7.82, 9.12, 5.64], [3.86, 5.01, 8.46], [2.69, 10.42, 1.58], [1.97, 5.71, 3.15], [4.12, 0.41, 3.56], [1.3, 7.78, 7.8], [6.04, 1.76, 3.26], [5.68, 10.17, 1.71], [3.52, 3.33, 6.6], [3.45, 8.87, 8.21], [8.95, 5.06, 9.04], [0.86, 1.91, 6.87], [7.13, 6.99, 6.74], [2.72, 4.61, 0.44], [1.78, 1.53, 10.28], [5.37, 2.48, 8.35], [6.55, 8.05, 0.05], [3.65, 7.33, 3.87], [9.67, 9.46, 9.43], [0.25, 0.6, 4.95], [5.97, 1.59, 0.15], [8.36, 7.03, 4.58], [6.04, 0.29, 5.23], [1.85, 1.64, 3.12], [2.58, 1.22, 5.34], [3.99, 0.33, 10.01], [3.02, 1.15, 7.94], [9.34, 7.49, 8.04], [10.26, 8.76, 5.7], [0.7, 5.7, 8.85], [2.0, 7.58, 5.58], [3.87, 9.49, 5.74], [7.96, 9.93, 0.5], [5.82, 6.13, 4.76], [1.64, 9.9, 6.71], [5.37, 7.24, 2.01], [8.2, 4.92, 5.97], [4.15, 7.06, 6.58], [7.67, 0.88, 9.02]], "P": [[3.63, 2.57, 9.67], [9.18, 6.55, 2.41], [9.49, 2.62, 0.92], [0.31, 7.62, 9.79], [5.75, 8.57, 6.32], [6.02, 10.01, 9.95], [4.45, 6.14, 0.27], [4.03, 8.95, 2.55], [7.39, 1.02, 6.85], [0.84, 0.36, 8.53], [2.47, 3.66, 2.55], [7.26, 10.31, 3.34], [7.45, 6.8, 8.94], [4.44, 1.4, 6.21], [9.94, 2.7, 5.16], [5.01, 5.02, 6.54], [6.0, 4.05, 3.78], [0.6, 10.4, 2.46]]}}, "density": {"method": "The volume that VASP's r²SCAN gave after the learned potential's quench.", "known_error": "Against 31 measured amorphous metals it was 3% high on average, and its root-mean-square error in a change was 9%.", "g_per_cm3": 11.1}, "resistivity": {"method": "Calculated by the Kubo–Greenwood formula, in r²SCAN without spin, by our plane-wave PAW DFT code, at 500 eV on a shifted 3×3×3 mesh. The formula's delta function is broadened to a half-width of 0.1 eV at 1/e of its height. The conductivity is averaged over the axes. The structure is VASP's relaxed one, with no thermal motion, so the temperature enters only by the Fermi function. Spin–orbit coupling, localisation beyond the cell, and a real sample's impurities, voids and surfaces are left out.", "known_error": "It narrowly missed our bar on 93 measured amorphous metals with under 40% of Mn, Fe and Co. It was about 10% low on average, and the root-mean-square error of the logarithm was 26% (32% among films), against 53% for one constant. By a split made afterwards, the 71 that are based on transition metals give 21% against 28%, with 83% of clearly different pairs in the right order, where our bar is 85%. All ten that measure over 300 µΩ cm came out at 0.4 to 0.7 of that. Only one of the 93 held nitrogen, and none was a boride or phosphide of an early transition metal.", "at_300_k_microohm_cm": 117.0, "at_other_broadenings_microohm_cm": {"0.05 eV": 120.0, "0.2 eV": 119.0, "0.4 eV": 121.0}, "notes_on_the_results": {"cautions": ["Among the checked alloys that were calculated at 100 to 200 µΩ cm, one constant did as well as this method (22%), so a small difference from another such alloy may not be real."]}}, "density_of_states": {"method": "Our sums over the same levels, in r²SCAN without spin, by our plane-wave PAW DFT code, each broadened by exp(−x²/s²) with s = 0.15 eV, and counting both spins.", "known_error": "It wasn't checked against measurements. A measured Sommerfeld coefficient is larger than the bare one, by the electrons' coupling to vibrations and spins.", "at_the_fermi_level_per_ev_and_atom": 0.95}, "run_times": ["r²SCAN ground state and Kubo–Greenwood sums in our DFT code (100 atoms): 203 s on 16 vCPUs (AMD EPYC)."]}